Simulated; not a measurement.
{"formula": "Ba2Sr2Bi2S", "space_group": "I4/mmm", "property": "band gap", "method": {"name": "HSE06, without phonons or spin–orbit coupling, but for the values that name the coupling", "program": "dft", "known_error": "In our tests on 56 compounds of Tl, Pb or Bi, HSE06 without spin–orbit coupling missed the measured gap by 0.5 eV on average, and was usually too wide."}, "notes": ["HSE06's band edges were sought on its k-mesh, at points where the ground state's bands lie at or near their edges, and where its own levels pointed to a narrower gap. So a place that symmetry doesn't fix is usually taken from those bands, and is only rough.", "The change that spin–orbit coupling makes to the gap is from HSE06 made self-consistent with it.", "The gap with the coupling is the one to compare with measurement.", "In our tests on 16 gaps under 4 eV, HSE06 with the coupling was 0.2 eV narrower than measured on average, and it can be 1 eV narrower in an ionic crystal.", "Coordinates of k are in the reciprocal axes of the conventional cell.", "The remaining notes are on the crystal's structure and ground state.", "The ground state's two gaps alone don't show whether spin–orbit coupling has inverted the bands."], "caution": "Some of these results are doubtful; see the notes after them.", "values": {"band_gap_eV": 1.07, "gap_type": "indirect", "valence_top_at": "near k = (0.06, 0.05, 0)", "conduction_bottom_at": "zone-boundary point k = (0, 0, 1)", "least_direct_gap_eV": 1.17, "least_direct_gap_at": "zone-boundary point k = (0, 0, 1)", "band_gap_with_spin_orbit_eV": 0.59, "gap_type_with_spin_orbit": "indirect, but nearly direct", "least_direct_gap_with_spin_orbit_eV": 0.62}, "structure": {"cell": {"a": 5.515, "c": 18.292}, "sites": [["Ba", "4e", 0, 0, 0.1749], ["Sr", "4c", 0, 0.5, 0], ["Bi", "4e", 0, 0, 0.3694], ["S", "2a", 0, 0, 0]], "relaxed_in": "r²SCAN+rVV10", "starting_structure": "a calculated one from the Alexandria database"}, "ground_state": {"method": "r²SCAN+rVV10", "program": "dft", "energy_above_hull_meV_per_atom": 17, "band_gap_eV": 0.85, "band_gap_with_spin_orbit_eV": 0.44, "magnetic_order": "none"}, "notes_on_the_results": {"notes": ["In so narrow a gap the coupling may have inverted the bands, which this calculation doesn't check."]}, "run_times": {"this_property": ["HSE06 single point with band energies, 2 runs (7 atoms): 14 s (32 k-points, bands at 1 k-point) and 34 s (75 k-points, bands at 2 k-points) on 16 vCPUs (AMD EPYC).", "HSE06+SOC single point with band energies (7 atoms, 75 k-points, bands at 2 k-points): 1.8 min on 32 vCPUs (AMD EPYC).", "Together these used 71 vCPU-minutes."]}}